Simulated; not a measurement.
{"formula": "CoNi2Rh", "space_group": "Ama2", "property": "magnetocrystalline anisotropy and orbital moments", "method": {"name": "r²SCAN with spin–orbit coupling, in the projected form, by second variation, summed by tetrahedra, without the spins' canting", "program": "dft", "known_error": "On 20 ferromagnetic metals in our tests, given their measured structures and orders, it had the measured easy direction for 16 and the anisotropy constant within a factor of two for 10, but another order can reverse its sign. r²SCAN has no unique form for spins that can tilt. On 60 random magnets with small cells, in the DFT code but with smearing, older PAW data and coarser k-meshes, the spin–orbit part in its multicollinear form, which we trust less, differed from the projected form's by a median of 21%, and had the other sign for 6."}, "notes": ["The anisotropy is for 0 K, and includes the dipolar energy. We haven't tested the orbital moments against measurements.", "An element's sites are numbered as they come in the structure.", "The remaining notes are on the crystal's structure and ground state.", "r²SCAN puts the magnetic metals Cr, Fe and Co too low in energy beside many of their compounds, so one that has been made can seem unstable, most of all where that element is among its competing phases.", "r²SCAN can give a metal moments that are too large, or that the real one lacks, and can choose the wrong order."], "caution": "Some of these results are doubtful; see the notes after them.", "values": {"anisotropy_constant_MJ_per_m3": 0.12, "anisotropy_energy_meV_per_magnetic_atom": 0.012, "easy_axis": "a", "hard_axis": "b", "direction_is_clear_of_the_k_point_error": false, "spin_magnetisation_T": 1.17, "orbital_moments_μB": {"spins along a": {"Co": 0.086, "Ni1": 0.055, "Ni2": 0.051, "Rh": 0.067}, "spins along c": {"Co": 0.082, "Ni1": 0.059, "Ni2": 0.048, "Rh": 0.065}}}, "structure": {"cell": {"a": 4.087, "b": 8.823, "c": 5.127}, "sites": [["Co", "4b", 0.25, 0.0826, 0], ["Ni", "4b", 0.25, 0.0821, 0.4843], ["Ni", "4b", 0.25, 0.3368, 0.7464], ["Rh", "4b", 0.25, 0.3356, 0.2424]], "relaxed_in": "r²SCAN", "starting_structure": "a calculated one from the Alexandria database"}, "ground_state": {"method": "r²SCAN", "program": "dft", "energy_above_hull_meV_per_atom": 2, "magnetic_order": "ferromagnetic"}, "notes_on_the_results": {"notes": ["Spin–orbit coupling is added to the collinear state by second variation. In r²SCAN the spin moments within atomic spheres are Co 2.14, Ni1 0.94, Ni2 0.92, Rh 0.95 μB. The magnetic atoms are taken to be those of Co, Ni1 and Ni2.", "The easiest direction comes out as a. Spins along c cost 0.0118 meV per magnetic atom more, and along b, the hardest, 0.0593. The barrier between the first two is K = 0.123 MJ/m³, to within about 0.067 from the k-points and how they are summed. K is too near its error, so which direction is easier isn't settled.", "In meV per magnetic atom, the energy along c less that along a is made of +0.0045 from spin–orbit coupling in second variation with smearing, +0.0038 from removing the smearing and +0.0035 from the dipolar fields between the atoms (without a sample's shape). Half the change in each element's spin–orbit energy is Co −0.0135, Ni +0.0210, Rh −0.0051. That splits what two elements cause together equally between them, and would add up to the first part if second order were exact. The shares leave out what removing the smearing adds, so they are at best a rough guide to which element causes the anisotropy.", "Orbital moments are means over a site's atoms, projected on orthogonalised (Löwdin) atomic orbitals, in second variation, and positive where parallel to the atom's spin.", "The anisotropy field 2|K|/M would be 0.264 T and the hardness 0.34, but no field, magnetic hardness or energy product is given as a value, since K's sign isn't settled.", "The elements' parts nearly cancel, so second variation may be far off a self-consistent result.", "The dipolar part is summed over the spin density of the run without spin–orbit coupling. It leaves out each atom's field on itself, taking an atom to be all the points that lie nearest to it.", "In its projected form, r²SCAN sees the spin density only along the direction that is being tested, so a tilt of the spins away from that direction has no exchange field. Symmetry lets the spins cant when they lie along some of these directions. The projected form leaves out the energy of that canting, which can exceed the whole anisotropy, and reverse its sign.", "The finest k-mesh has 13,824 points. The directions' energies are summed on it by tetrahedra, which have no smearing but converge more slowly with the k-mesh. The density, the spin and orbital moments and the elements' shares have a Gaussian smearing of 0.1 eV. The PAW data and the cutoff, of 561 eV, are the defaults of the DFT code.", "The remaining notes are on the crystal's structure and ground state.", "The ground state leaves out spin–orbit coupling, which is strong on Rh, and can change or remove the moments, and with them the order and any gap."]}, "run_times": {"this_property": ["r²SCAN single point (8 atoms, 512 k-points, spin-polarised): 52 s on 4 vCPUs (Intel Xeon).", "NumPy and SciPy, dipolar sum over the spin density: 4 s on 4 vCPUs (Intel Xeon).", "r²SCAN single point with force-theorem magnetic anisotropy, continued from the converged state, 2 runs (8 atoms, 512 k-points, spin-polarised): 9.4 min (4,096-point k-mesh for the non-self-consistent bands) and 23 min (13,824-point k-mesh for the non-self-consistent bands) on 4 vCPUs (Intel Xeon).", "Together these used 2.2 vCPU-hours."]}}